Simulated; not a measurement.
{"material": "SrNbO3", "space_group": "Pm-3m (221)", "method": "Plane-wave PAW DFT in our DFT code, on a perfect, fully ordered crystal, which may really be disordered, or stable only at another pressure or temperature. The main method, r²SCAN, relaxed it at 0 K within its space group, and searched its primitive cell for a lower electronic or magnetic state. Its Fermi surface is in r²SCAN, PBEsol, LAK (the meta-GGA of Lebeda, Aschebrock and Kümmel), HSE06 and r²SCAN with spin–orbit coupling, all from that structure and any moments, with no further search. Spin–orbit coupling is left out unless it's named. The interpolated bands were cut into sheets at a row of energies, for a thermal mean at 295 K, and Chambers's formula was summed over the electrons' semiclassical orbits on them, without magnetic breakdown. Except in any section on phonons, the scattering isn't calculated. Every state is assumed to have either the same mean free path λ or the same relaxation time, whose size then cancels from the weak-field Hall coefficient.", "definitions": "The Hall tensor R is that of E = (R B) × J, and is negative for electrons. Its mean is a third of its trace. The Hall density is 1/|eR|, from that mean, and counts the carriers only for a single round pocket. ρλ is the resistivity times an equal path, and its mean is that of the mean conductivity. The Hall mobility is the size of the mean R over the mean resistivity, so in an anisotropic metal it mixes directions. It's left out where the anisotropy is extreme, or puts it above the mobility for every choice of axes. The ballistic conductance is per area of the named plane. x lies along a, y in the plane of a and b, and z at right angles to both.", "tests": "Our tests, as shares of a Hall tensor's largest component (or of 0.5e-10 m³/C, if that is more), for assumed scattering: in the main method, finer meshes and sheets moved about 4,000 metals' tensors at 0 K by a median 0.3%, about one in 100 by over 10%, and the worst by 56%. Our own sum over the triangles stands in for the orbits where the usual sheets failed, where ρλ differs over tenfold between directions, or where the tensors at 0 and 295 K lie very far apart. In PBEsol, VASP with BoltzTraP2 repeated 131 cells of up to 8 atoms within a median 2.5% for equal paths and 5% for equal times, though a tenth were over about 20% off, and the worst 73%. The finer settings moved the mean transverse magnetoresistance at 100 T nm by a median 0.3% of itself and up to 20%, where it's over 0.001%. HSE06's k-mesh is twice as coarse as the others', and neither it nor the phonons' meshes were tested.", "lab_check": "Our Hall coefficients missed their lab check, which was fixed beforehand for equal paths. In 15 nonmagnetic compounds at room temperature, two of them silicides and none an aluminide, the main method's differed from the measured ones by a median 59%, with one sign wrong, and 5 of 14 elements' signs were wrong too. For equal times the compounds' differed by 57%, with no sign wrong. With the phonons' own scattering they differed by 39%, with no sign wrong, in the 14 that gave a value. Most of the measurements are of films or were read off figures, and three doubtful ones were left out. Other studies of three of our worst misses, which we looked for only afterwards, differ from those used by up to tenfold and lie nearer to ours, so these figures may overstate our errors up to twofold.", "doubts": ["Some of these results are doubtful; see the notes after them."], "with_the_phonons'_scattering": "Its phonons weren't calculated, so its stability is unchecked too.", "Hall_coefficient_at_295_K_for_assumed_scattering_1e-10_m3_C": {"r²SCAN": {"equal_mean_free_paths": -3.09, "equal_relaxation_times": -3.03}, "PBEsol": {"equal_mean_free_paths": -3.09, "equal_relaxation_times": -3.01}, "LAK": {"equal_mean_free_paths": -3.09, "equal_relaxation_times": -3.03}, "HSE06": {"equal_mean_free_paths": -3.09, "equal_relaxation_times": -3.03}, "r²SCAN with spin–orbit coupling": {"equal_mean_free_paths": -3.09, "equal_relaxation_times": -3.03}}, "its_mean_for_equal_paths": {"sign": "All 5 methods with a value have it negative, though they share that assumption.", "range_across_methods_1e-10_m3_C": 0.0, "as_percent_of_their_mean_size": 0.0}, "from_that_mean": {"r²SCAN": {"sign": "as of electrons", "Hall_density_1e22_per_cm3": 2.02, "Hall_density_per_atom": 0.266, "Hall_mobility_for_each_nm_of_path_cm2_V_s": 2.09}, "PBEsol": {"sign": "as of electrons", "Hall_density_1e22_per_cm3": 2.02, "Hall_density_per_atom": 0.266, "Hall_mobility_for_each_nm_of_path_cm2_V_s": 2.09}, "LAK": {"sign": "as of electrons", "Hall_density_1e22_per_cm3": 2.02, "Hall_density_per_atom": 0.266, "Hall_mobility_for_each_nm_of_path_cm2_V_s": 2.09}, "HSE06": {"sign": "as of electrons", "Hall_density_1e22_per_cm3": 2.02, "Hall_density_per_atom": 0.266, "Hall_mobility_for_each_nm_of_path_cm2_V_s": 2.09}, "r²SCAN with spin–orbit coupling": {"sign": "as of electrons", "Hall_density_1e22_per_cm3": 2.02, "Hall_density_per_atom": 0.266, "Hall_mobility_for_each_nm_of_path_cm2_V_s": 2.08}}, "by_band_in_r²SCAN_for_equal_paths": {"about": "The bands near the Fermi level, upwards in energy, but for those with next to no part. Two that a screw axis sticks together on a face of the zone count as one.", "bands": [{"percent_of_the_conductivity": 56.2, "part_of_the_mean_Hall_coefficient_1e-10_m3_C": -0.705}, {"percent_of_the_conductivity": 24.1, "part_of_the_mean_Hall_coefficient_1e-10_m3_C": -1.26}, {"percent_of_the_conductivity": 19.7, "part_of_the_mean_Hall_coefficient_1e-10_m3_C": -1.13}]}, "magnetoresistance": {"about": "The rise of the resistivity in a field, in % and to no finer than 0.001, for equal paths. It depends only on the field times the path. A mean is over fields and currents along x, y and z. These values have no lab check.", "transverse_mean": {"r²SCAN": {"100 T nm": 0.4, "1000 T nm": 13.0}, "PBEsol": {"100 T nm": 0.37, "1000 T nm": 12.0}, "LAK": {"100 T nm": 0.42, "1000 T nm": 13.0}, "HSE06": {"100 T nm": 0.39, "1000 T nm": 12.0}, "r²SCAN with spin–orbit coupling": {"100 T nm": 0.31, "1000 T nm": 12.0}}, "longitudinal_mean": {"r²SCAN": {"100 T nm": 0.16, "1000 T nm": 2.1}, "PBEsol": {"100 T nm": 0.14, "1000 T nm": 1.9}, "LAK": {"100 T nm": 0.17, "1000 T nm": 2.2}, "HSE06": {"100 T nm": 0.15, "1000 T nm": 2.1}, "r²SCAN with spin–orbit coupling": {"100 T nm": 0.074, "1000 T nm": 1.6}}}, "Fermi_surface": {"r²SCAN": {"rho_lambda_1e-16_ohm_m2": 14.8, "mean_speed_1e5_m_s": 6.99, "ballistic_conductance_1e15_S_m2": {"(001)": 0.451, "(110)": 0.516, "(111)": 0.532}}, "PBEsol": {"rho_lambda_1e-16_ohm_m2": 14.8, "mean_speed_1e5_m_s": 7.03, "ballistic_conductance_1e15_S_m2": {"(001)": 0.45, "(110)": 0.515, "(111)": 0.533}}, "LAK": {"rho_lambda_1e-16_ohm_m2": 14.8, "mean_speed_1e5_m_s": 6.8, "ballistic_conductance_1e15_S_m2": {"(001)": 0.451, "(110)": 0.516, "(111)": 0.532}}, "HSE06": {"rho_lambda_1e-16_ohm_m2": 14.8, "mean_speed_1e5_m_s": 8.11, "ballistic_conductance_1e15_S_m2": {"(001)": 0.451, "(110)": 0.515, "(111)": 0.531}}, "r²SCAN with spin–orbit coupling": {"rho_lambda_1e-16_ohm_m2": 14.9, "mean_speed_1e5_m_s": 6.95, "ballistic_conductance_1e15_S_m2": {"(001)": 0.45, "(110)": 0.511, "(111)": 0.53}}}, "at_0_K": {"Hall_coefficient_1e-10_m3_C": {"r²SCAN": {"equal_mean_free_paths": -3.09, "equal_relaxation_times": -3.03}}, "largest_change_of_a_component_with_finer_meshes_and_sheets_in_r²SCAN": {"equal_mean_free_paths": {"1e-10_m3_C": 0.001, "percent_of_the_largest_component": 0.0}, "equal_relaxation_times": {"1e-10_m3_C": 0.002, "percent_of_the_largest_component": 0.1}}}, "copper_calculated_likewise": {"Hall_coefficient_at_295_K_1e-10_m3_C": {"with_the_phonons'_scattering": {"r²SCAN": -0.399, "PBEsol": -0.389, "RPBE": -0.477}, "equal_mean_free_paths": {"r²SCAN": -0.357, "PBEsol": -0.358, "LAK": -0.35, "HSE06": -0.375}, "equal_relaxation_times": {"r²SCAN": -0.452, "PBEsol": -0.453, "LAK": -0.444, "HSE06": -0.472}}, "transverse_magnetoresistance_at_100_T_nm_percent": {"r²SCAN": 0.027, "PBEsol": 0.027, "LAK": 0.027, "HSE06": 0.028}}, "structure_in_r²SCAN": {"conventional_cell": {"lengths_A": [4.037, 4.037, 4.037], "angles_deg": [90.0, 90.0, 90.0]}, "primitive_vectors_A": [[4.037, 0.0, 0.0], [0.0, 4.037, 0.0], [0.0, 0.0, 4.037]], "fractional_sites": [["Sr", 0.0, 0.0, 0.0], ["Nb", 0.5, 0.5, 0.5], ["O", 0.0, 0.5, 0.5], ["O", 0.5, 0.0, 0.5], ["O", 0.5, 0.5, 0.0]]}, "notes_on_the_results": {"doubts": ["In HSE06 the program warned of a possible lower state, with a gap or unpaired spins, though true metals can get that warning too. None was searched for."]}, "run_times": ["r²SCAN relaxation of the crystal, with a search for lower electronic states, in our DFT code (5 atoms): 39 s on 32 vCPUs (Intel Xeon).", "r²SCAN Fermi sheets at 295 K, with their orbits in a magnetic field, in our DFT code (5 atoms): 22 s on 16 vCPUs (AMD EPYC).", "r²SCAN Fermi sheets at 0 K, with their orbits in a magnetic field, in our DFT code, 2 runs (5 atoms): 9 to 32 s each on 16 vCPUs (AMD EPYC 9755, Intel Xeon).", "PBEsol Fermi sheets at 295 K, with their orbits in a magnetic field, in our DFT code (5 atoms): 32 s on 16 vCPUs (Intel Xeon).", "LAK Fermi sheets at 295 K, with their orbits in a magnetic field, in our DFT code (5 atoms): 20 s on 16 vCPUs (Intel Xeon).", "HSE06 Fermi sheets at 295 K, with their orbits in a magnetic field, in our DFT code (5 atoms): 28 s on 16 vCPUs (Intel Xeon).", "r²SCAN with spin–orbit coupling Fermi sheets at 295 K, with their orbits in a magnetic field, in our DFT code (5 atoms): 36 s on 16 vCPUs (Intel Xeon)."]}